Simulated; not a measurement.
{"formula": "Sc8Si3AsTe4", "space_group": "R-3m", "property": "plasma frequency and Fermi velocity", "method": {"name": "r²SCAN", "program": "The DFT code and BoltzTraP2 26.3.1", "known_error": "In our tests on 28 metals, its plasma frequencies missed the measured ones by 13% in the median and were mostly too high, most of all in the magnets Fe and FeSn, at 1.7 and 2.6 times the measured."}, "notes": ["BoltzTraP2 interpolated the bands from 80 irreducible k-points. The sums over the Fermi surface are at 300 K, without spin–orbit coupling. The plasma frequency is Drude's, unscreened. All electrons are taken to have one mean free path λ, which isn't calculated. Correlations that make electrons heavier are left out."], "values": {"plasma_frequency_eV": 2.76, "rms_fermi_velocity_1e5_m_per_s": 5.68, "resistivity_times_mean_free_path_1e-16_ohm_m2": 37.2, "lowest_plasma_frequency_eV": 2.46, "highest_plasma_frequency_eV": 2.89, "resistivity_times_mean_free_path_along_best_axis_1e-16_ohm_m2": 34.6, "resistivity_times_mean_free_path_along_worst_axis_1e-16_ohm_m2": 43.8}, "structure": {"cell": {"a": 7.992, "c": 20.036}, "sites": [["Sc", "6c", 0, 0, 0.2391], ["Sc", "18h", 0.1647, 0.8353, 0.0949], ["Si", "9d", 0.5, 0, 0.5], ["As", "3b", 0, 0, 0.5], ["Te", "3a", 0, 0, 0], ["Te", "9e", 0.5, 0, 0]], "relaxed_in": "r²SCAN", "starting_structure": "a calculated one from the Alexandria database"}, "ground_state": {"method": "r²SCAN", "program": "dft", "energy_above_hull_meV_per_atom": 25, "magnetic_order": "none"}, "notes_on_the_results": {"notes": ["The plasma frequency is 2.89 eV in the ab plane and 2.46 along c, with a root mean square of 2.76. On their own k-mesh, these sums have 0.21 states per eV and atom at the Fermi level.", "The resistivity times λ is 34.6 × 10⁻¹⁶ Ω m² in the ab plane and 43.8 along c, with a harmonic mean of 37.2."]}, "run_times": {"this_property": ["r²SCAN single point with band energies, 3 runs (16 atoms, 5×5×5 k-mesh): from 9 s (bands at 32 k-points) to 33 s (bands at 320 k-points) on 16 vCPUs (AMD EPYC), summing to 56 s.", "BoltzTraP2, band interpolation and Boltzmann transport, 2 runs (16 atoms): 4 s (5 bands, 32 irreducible k-points) and 4 s (7 bands, 80 irreducible k-points) on 4 vCPUs (AMD EPYC).", "Together these used 15 vCPU-minutes."]}}